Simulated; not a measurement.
{"property": "capture of carriers at a defect's level", "host": "α-Al₂O₃", "formula": "Al2O3", "space_group": "R-3c", "defect": "Hf on a site of Al next to an interstitial O", "symbol": "Hf_Al–O_i", "level": "(+2/+1)", "method": "Every value is calculated by DFT, and not measured, in our plane-wave PAW DFT code. Each is under its method's name: the screened hybrid HSE06; DD-r²SCAN, which is r²SCAN with a share of 1/ε∞ = 0.322 of unscreened exact exchange; the middle-range hybrid HISS; or plain r²SCAN, whose gap is too narrow. The cell has 190 sites, on r²SCAN's lattice, with one mean-value k-point and smooth cutoffs centred on 510 eV (HSE06 and HISS) and 540 eV (DD-r²SCAN and r²SCAN). Each charge's start came from a search of many sites, shapes and spins in r²SCAN and HSE06, on an earlier build. HSE06 relaxed those starts. To find two states that a downhill path joins, one charge's structure is then given the other charge and relaxed. Each method relaxed both states at those spins, and followed each along the line through the minima, with closed shells kept unpolarised. Lower electronic states were searched for at both minima's structures, and not at the other points. The points take a looser SCF tolerance than the default, which moved a test's energy by under 0.2 meV. Where the carrier leaves its orbital on the defect, the difference of the two curves is extended as a straight line. Levels have Kumagai and Oba's correction (Phys. Rev. B 89, 195205), and count from that method's own band edges. The ions beyond the cell are added, as a second vibration that a point charge displaces, to the relaxation energies, Huang–Rhys factors, light, barriers and cross-sections. Cross-sections follow Alkauskas, Yan and Van de Walle (Phys. Rev. B 90, 075202), on each method's anharmonic curves. All take HSE06's electron–phonon coupling with the bands within 26 meV of the edge, uncorrected for the cell's charge, and a point charge's Sommerfeld factor at HSE06's harmonic mean mass. That analysis is by our own code. There is no spin–orbit coupling, dispersion term, vibrational entropy or narrowing of the gap by vibrations.", "lab_check": {"result": "This kind missed most of the marks that were set before it was compared with measurements. Only its levels passed. The figures are HSE06's, mostly for Si, Ge and GaN, and no gate oxide or silicon nitride was checked.", "levels": "Passed in HSE06 and DD-r²SCAN, and missed in the other two. 55 of 57 were found, and missed by 0.13 eV on average (10% of the gap), and by up to 0.67. DD-r²SCAN's missed by 0.13, HISS's by 0.18 and r²SCAN's by 0.28. Differences within a host missed by 0.14 eV, which is 90% of their mean size, though those over 0.2 eV had the right sign in 93% of pairs. The only three in oxides (Ga₂O₃ and ZnO) were all about 0.4 eV too shallow (34 to 71% of their depth). HSE06's gaps of GaN and AlN are 8% too narrow, and the other hybrids' 5 to 16% too wide. Oxides' gaps may be further off.", "relaxation_energies": "Missed. 20 were too large by 0.17 eV on average (53% of the measured mean), as an offset and not a factor, and the other hybrids' were larger still. In GaN about 0.07 eV of that comes from how the measured ones are defined. Changes within a host were good to 28%, and those over 0.1 eV had the right sign in 96% of pairs. Ten phonon energies were 37% too low, largely as they leave out the ions beyond the cell.", "light": "Missed. All 16 energies were too low, by 0.45 eV on average (17%; DD-r²SCAN's missed by 12% and HISS's by 11%) and by up to 1.3 in ZnO, though changes over 0.2 eV within a host all had the right sign. Ten widths in GaN were within 11% on average, but their order was unreliable.", "cross_sections": "Missed badly. 30 of 44 got a value. The 16 that release under three times their relaxation energy were off by a median factor of 10, and by up to 10⁵. The other 14 were off by a median factor of about 6,000, and by up to 10¹⁰ or more, nearly all too low, as were all 7 at attractive centres.", "barriers": "Missed. The cross-sections' own had a value for only 11, which missed by 0.02 eV on average, or as much as their size. Of the 16 classical barriers on the curves, 8 were under 0.1 eV, and the rest were 0.12 to 2.3 eV. So a high barrier or a small cross-section here doesn't show that the real capture is slow."}, "known_error": "A random sample, of 69 levels of 25 defects, was repeated in HSE06 in a cell about twice as large, at one k-point. In gaps over 2 eV the levels moved by 0.3% of the gap on average, the relaxation energies by 1.5% of their mean and the barriers by 5% of theirs. In narrower gaps those were 1.3%, 7% and 27%, the last mostly in a few cases. Cross-sections typically moved under twofold, but at worst by over 10⁵ (in Ge). By the later, fuller set of those repeats, about one in nine distances between the minima, and one in seven Huang–Rhys factors, moved by 10% or more. Searching 26 crossings in all coordinates changed their barriers by about 20% of their mean, and lowered 5 by over 0.1 eV. In a small cell, VASP's HSE06 repeated 172 sums of the two relaxation energies to 0.3% of their mean in the wider gaps, and to 0.5% in the narrower. In one more it ended in another electronic state, and was 55% higher. A barrier that rests on an extended curve is rough. Searching 61 defects again, with three times the random moves, found a lower state at 7 of their 183 stable charges (4%).", "definitions": "Q is the mass-weighted distance along the straight line from the higher charge's minimum (x = 0) to the lower's (x = 1). A charge's relaxation energy is its energy at the other's structure above its own minimum. Its phonon energy is from the cell's curvature along Q about that minimum, and its Huang–Rhys factor counts the phonons in its relaxation. A barrier on the curves is the least classical energy at which the two states meet, with the carrier at its band's edge. Tunnelling or a crossing off the line can make a real activation energy far lower, and a repulsive centre's field adds to it. Marcus's is (released − λ)²/4λ, for the mean relaxation energy λ, where the two are within twofold. A capture is inverted if it releases more than the final charge's relaxation energy. Light's energies are vertical ones, between the level and that band's edge. They're given where they lie in the gap and both charges keep the carrier on the defect, and don't show that it glows. A width is at half height, for a Gaussian. It takes one vibration along the line for all those in the cell, and so is narrower than they would give wherever soft and stiff ones both take part. A cross-section is for direct capture by many phonons alone, into one final structure, and is the coefficient over √(3kT/m), with the density-of-states mass. It leaves out capture through excited or hydrogen-like states, other vibrations, Auger capture and light, so a real one can be far larger. The carrier is taken to be in its band, though many oxides trap holes by themselves. A host's atom between the sites, with an empty site beside it, has sometimes just swung aside by about 1 Å, with its bonds whole. A small v is a vacancy.", "notes_with_values_in_HSE06_unless_they_name_another_method": ["Some of these results are doubtful; see the notes after them."], "band_gap_eV": {"HSE06": 8.11, "DD-r²SCAN": 10.15, "HISS": 9.45, "r²SCAN": 7.15}, "level_above_valence_band_eV": {"HSE06": 0.76, "DD-r²SCAN": 1.66, "HISS": 1.14, "r²SCAN": 0.19}, "distance_between_the_minima_u½Å": {"HSE06": 1.92, "DD-r²SCAN": 2.02, "HISS": 2.03, "r²SCAN": 2.03}, "longest_move_of_an_atom_Å": {"HSE06": 0.14, "DD-r²SCAN": 0.13, "HISS": 0.14, "r²SCAN": 0.21}, "part_of_each_relaxation_energy_from_ions_beyond_the_cell_eV": 0.39, "states": [{"charge": 2, "net_spin_μB": 1, "structure_in_HSE06": "One O lies between the sites, with 1 O at 1.33 Å, 1 Al at 1.78 Å and 1 Hf at 2.46 Å. One Hf lies on a 6-fold site of Al, with 7 O at 1.98 to 2.46 Å. Those two atoms are 2.46 Å apart. Of the host's other atoms, these have drawn apart: O–Al from 1.86 to 2.50 Å.", "relaxation_is_a_rough_one_from_an_extended_curve_in": "r²SCAN", "relaxation_energy_eV": {"HSE06": 1.18, "DD-r²SCAN": 1.39, "HISS": 1.4, "r²SCAN": 1.11}, "phonon_energy_meV": {"HSE06": 45, "DD-r²SCAN": 47, "HISS": 47, "r²SCAN": 41}, "Huang_Rhys_factor": {"HSE06": 21.0, "DD-r²SCAN": 25.0, "HISS": 25.0, "r²SCAN": 21.0}}, {"charge": 1, "net_spin_μB": 0, "structure_in_HSE06": "One O lies between the sites, with 1 O at 1.40 Å, 1 Al at 1.75 Å and 1 Hf at 2.33 Å. One Hf lies on a 6-fold site of Al, with 7 O at 1.98 to 2.33 Å. Those two atoms are 2.33 Å apart. Of the host's other atoms, these have drawn apart: O–Al from 1.86 to 2.53 Å.", "relaxation_energy_eV": {"HSE06": 1.44, "DD-r²SCAN": 1.6, "HISS": 1.64, "r²SCAN": 1.21}, "phonon_energy_meV": {"HSE06": 49, "DD-r²SCAN": 50, "HISS": 51, "r²SCAN": 42}, "Huang_Rhys_factor": {"HSE06": 25.0, "DD-r²SCAN": 28.0, "HISS": 28.0, "r²SCAN": 23.0}}], "electron_capture": {"reaction": "Hf_Al–O_i(+2) + e⁻ → Hf_Al–O_i(+1)", "centre": "attractive", "energy_released_eV": {"HSE06": 7.36, "DD-r²SCAN": 8.49, "HISS": 8.31, "r²SCAN": 6.96}, "barrier_on_the_curves_eV": {"HSE06": "over 2.5", "DD-r²SCAN": "over 2.5", "HISS": "over 2.5", "r²SCAN": "over 2.5"}, "Marcus's_barrier_eV": {"HSE06": "over 2.5", "DD-r²SCAN": "over 2.5", "HISS": "over 2.5", "r²SCAN": "over 2.5"}, "emitted_light_eV": {"HSE06": 5.92, "DD-r²SCAN": 6.89, "HISS": 6.67, "r²SCAN": 5.75}, "its_width_at_0_K_eV": {"HSE06": 0.74, "DD-r²SCAN": 0.77, "HISS": 0.78, "r²SCAN": 0.64}, "absorbed_light_that_frees_the_carrier_eV": {"DD-r²SCAN": 9.88}, "doubts_on_the_cross_section": "In HSE06 the capture releases over three times its relaxation energy, where one vibration gives far too little, and other routes usually take over. An attractive centre often captures much faster through its hydrogen-like states.", "direct_multiphonon_cross_section_at_300_K_cm²": {"HSE06": "under 1e-24", "DD-r²SCAN": "under 1e-24", "HISS": "under 1e-24", "r²SCAN": "under 1e-24"}, "in_HSE06": {"coupling_eV_per_u½Å": 0.0078, "coupling_taken_at": "Hf_Al–O_i(+1)", "Sommerfeld_factor_at_300_K": 20.0}}, "hole_capture": {"reaction": "Hf_Al–O_i(+1) + h⁺ → Hf_Al–O_i(+2)", "centre": "repulsive", "energy_released_eV": {"HSE06": 0.76, "DD-r²SCAN": 1.66, "HISS": 1.14, "r²SCAN": 0.19}, "barrier_rests_on_an_extended_curve_in": "r²SCAN", "barrier_on_the_curves_eV": {"HSE06": 0.05, "DD-r²SCAN": 0.02, "HISS": 0.01}, "Marcus's_barrier_eV": {"HSE06": 0.06, "DD-r²SCAN": 0.0, "HISS": 0.02, "r²SCAN": 0.2}, "emitted_light_eV": {"DD-r²SCAN": 0.27}, "absorbed_light_that_frees_the_carrier_eV": {"HSE06": 2.19, "DD-r²SCAN": 3.26, "HISS": 2.77, "r²SCAN": 1.4}, "doubts_on_the_cross_section": "With the coupling at Hf_Al–O_i(+1) instead, HSE06 gives 3.7e-20 cm².", "direct_multiphonon_cross_section_at_300_K_cm²": {"HSE06": 1.1e-18, "DD-r²SCAN": 3.5e-18, "HISS": 3.1e-18, "r²SCAN": 4.3e-21}, "its_range_among_the_hybrids_in_decades": 0.5, "in_HSE06": {"coupling_eV_per_u½Å": 0.019, "coupling_taken_at": "Hf_Al–O_i(+2)", "Sommerfeld_factor_at_300_K": 0.0013, "coefficient_at_300_K_cm³_per_s": 9.1e-12, "cross_section_cm²": {"150 K": 1.4e-19, "450 K": 3e-18}, "its_activation_energy_near_300_K_eV": 0.07}}, "agreement_between_methods": {"the_level_lies": {"in the gap's lower half": "HSE06, DD-r²SCAN, HISS and r²SCAN"}, "the_lower_barrier_on_the_curves_is": {"the hole's": "HSE06, DD-r²SCAN, HISS and r²SCAN"}, "the_electron's_capture_is": {"inverted": "HSE06, DD-r²SCAN, HISS and r²SCAN"}, "the_hole's_capture_is": {"not inverted": "HSE06, HISS and r²SCAN", "inverted": "DD-r²SCAN"}, "range_of_λ_among_the_hybrids_as_percent_of_its_mean": 14}, "atoms_in_HSE06": {"orbital_that_takes_the_carrier": "By Löwdin's projections at x = 0.5 and one k-point, which can make like atoms differ, it has 45% on O1 (mostly p), 20% on O9 (mostly p), 13% on O2 (mostly p) and 6% on O10 (mostly p), and 2% on the half of the atoms that is furthest from the defect.", "bonds_and_near_distances_that_change_most_Å_from_+2_to_+1": ["O2–O9 3.14 → 3.36", "O1–O9 2.17 → 2.34", "Al4–O2 2.139 → 2.017", "O1–Hf1 2.455 → 2.333", "Al2–O2 2.051 → 1.930", "O4–Al3 2.007 → 1.931", "Al1–O11 1.908 → 1.983", "O2–O1 1.335 → 1.399"], "columns": "atom | place at x = 0, in Å from the defect's middle | move to x = 1, in Å | moments at x = 0 and 1, in μB | Bader charges likewise", "nearest_atoms": ["O1 | 0.15 0.25 1.19 | 0.07 0.02 -0.05 | 0.47 0.00 | -0.46 -0.82", "Hf1 | -0.15 -0.25 -1.19 | 0.04 0.02 0.08 | 0.00 0.00 | 2.74 2.73", "O2 | 0.79 1.37 1.56 | 0.13 0.05 -0.01 | 0.16 0.00 | -0.76 -0.95", "Al1 | -0.28 -0.57 2.71 | -0.04 0.04 -0.11 | 0.01 0.00 | 2.58 2.58", "O3 | -1.14 -1.80 -0.44 | -0.01 0.00 0.00 | 0.00 0.00 | -1.59 -1.59", "O4 | 1.71 -0.36 -0.50 | 0.07 -0.02 -0.06 | 0.03 0.00 | -1.58 -1.59", "O5 | -1.03 1.42 -0.55 | -0.03 0.01 -0.02 | 0.00 0.00 | -1.59 -1.59", "O6 | -1.65 -0.32 -2.70 | 0.01 0.01 0.02 | 0.00 0.00 | -1.64 -1.65", "O7 | 0.56 1.03 -2.73 | 0.00 -0.01 0.01 | 0.00 0.00 | -1.64 -1.64", "O8 | 0.62 -1.56 -2.69 | -0.01 0.00 0.01 | 0.00 0.00 | -1.64 -1.65", "O9 | -1.89 -0.25 1.70 | -0.09 -0.02 0.01 | 0.21 0.00 | -1.54 -1.72", "O10 | 0.58 -1.92 1.70 | -0.02 -0.03 -0.01 | 0.04 0.00 | -1.68 -1.72", "Al2 | 2.38 1.19 0.27 | -0.01 -0.01 0.03 | 0.01 0.00 | 2.59 2.59", "O11 | 1.27 -0.32 3.78 | -0.01 0.00 -0.02 | 0.00 0.00 | -1.72 -1.72", "Al3 | 2.31 -1.70 -1.86 | 0.00 0.01 -0.01 | 0.00 0.00 | 2.59 2.59", "Al4 | 2.29 1.06 3.05 | -0.03 0.00 -0.04 | 0.00 0.00 | 2.59 2.59"]}, "curves_in_HSE06": {"columns": "x | Q in u½Å | the cell's energy in eV above its own minimum, of Hf_Al–O_i(+2) | of Hf_Al–O_i(+1). Brackets mark a point that the curve leaves out, as one charge's electrons are changing their state there or before it, and a dash one that wasn't obtained.", "points": ["-1.65 | -3.16 | 2.609 | 7.433", "-1.22 | -2.34 | 1.408 | 5.211", "-0.81 | -1.56 | 0.608 | 3.448", "-0.40 | -0.78 | 0.148 | 2.065", "0.00 | 0.00 | 0.000 | 1.044", "0.25 | 0.48 | 0.054 | 0.586", "0.50 | 0.96 | 0.211 | 0.260", "0.75 | 1.44 | 0.462 | 0.065", "1.00 | 1.92 | 0.788 | 0.000", "1.37 | 2.62 | (1.279) | 0.140", "1.76 | 3.38 | – | 0.602", "2.16 | 4.14 | – | 1.401", "2.58 | 4.95 | – | 2.601"]}, "host_crystal": {"primitive_cell_Å": ["-4.7596 0.0000 0.0000", "2.3798 -4.1219 0.0000", "-2.3798 1.3740 4.3321"], "supercell_matrix": [[-2, -3, -1], [0, 2, -1], [3, 0, -1]], "nearest_image_Å": 12.7, "means_over_directions_in_r²SCAN": {"optical_permittivity": 3.1, "static_permittivity": 10.1, "mean_longitudinal_optical_phonon_meV": 108}, "masses_of_one_band_and_valley_in_HSE06": {"electron": {"density_of_states": 0.38, "harmonic_mean": 0.38}, "hole": {"density_of_states": 2.1, "harmonic_mean": 0.9}}}, "notes_on_the_results": {"notes_with_values_in_HSE06_unless_they_name_another_method": ["This Hf_Al–O_i(+1) lies 0.20 eV above the lowest that was found at that charge, and so is metastable. The level between the two charges' lowest states is at 0.56 eV from the valence band's edge."]}, "run_times": ["HSE06 relaxation and search for lower electronic states in our DFT code, 4 runs (191 atoms): 19 to 36 s each on one H100.", "HSE06 in our DFT code: both charges' relaxations, the points of both curves, and the searches for lower electronic states (191 atoms): 202 s on one H100.", "HSE06 relaxation of the perfect supercell, and band edges in the primitive cell, in our DFT code (190 atoms): 22 s on one H200.", "HSE06 electron–phonon couplings with the band edges in our DFT code (191 atoms): 108 s on one H100.", "DD-r²SCAN in our DFT code: both charges' relaxations, the points of both curves, and the searches for lower electronic states (191 atoms): 200 s on one H100.", "DD-r²SCAN relaxation of the perfect supercell, and band edges in the primitive cell, in our DFT code (190 atoms): 14 s on one H200.", "HISS in our DFT code: both charges' relaxations, the points of both curves, and the searches for lower electronic states (191 atoms): 236 s on one H100.", "HISS relaxation of the perfect supercell, and band edges in the primitive cell, in our DFT code (190 atoms): 28 s on one H200.", "r²SCAN in our DFT code: both charges' relaxations, the points of both curves, and the searches for lower electronic states (191 atoms): 651 s on 32 vCPUs (Intel Xeon 6975P-C).", "r²SCAN relaxation of the perfect supercell, and band edges in the primitive cell, in our DFT code (190 atoms): 12 s on 32 vCPUs (AMD EPYC)."]}